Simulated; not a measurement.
{"formula": "Ba2Pd3Si5", "space_group": "Ibam", "property": "electric field gradients and quadrupole couplings", "method": {"name": "r²SCAN", "program": "our DFT code", "known_error": "In our tests on 74 crystals, 83 quadrupole couplings of various elements lay typically 10% from the measured ones, and within 25% four times in five, though small ones can be far off."}, "notes": ["The gradients are for atoms at rest. Vzz is the tensor's principal value of largest size. A coupling is the size of eQVzz/h, for the isotope's tabulated quadrupole moment Q (Stone, IAEA, INDC(NDS)-0833, 2021). A site's number counts its element's sites in the structure's order."], "caution": "Some of these results are doubtful; see the notes after them.", "structure": {"cell": {"a": 10.553, "b": 12.402, "c": 6.073}, "sites": [["Ba", "8j", 0.2408, 0.3739, 0], ["Pd", "4a", 0, 0, 0.25], ["Pd", "8j", 0.1076, 0.6319, 0], ["Si", "4b", 0.5, 0, 0.25], ["Si", "8g", 0, 0.2383, 0.25], ["Si", "8j", 0.126, 0.1215, 0]], "relaxed_in": "r²SCAN", "starting_structure": "a calculated one from the Alexandria database"}, "values": {"sites": {"Ba": {"Vzz_1e21_V_per_m2": -2.89, "asymmetry": 0.61, "Vzz_axis": "towards a neighbouring Pd", "isotope": "137Ba", "quadrupole_coupling_size_MHz": 16.5, "highest_NQR_line_MHz": 8.73}, "Pd1": {"Vzz_1e21_V_per_m2": -4.21, "asymmetry": 0.68, "isotope": "105Pd", "quadrupole_coupling_size_MHz": 67.2, "highest_NQR_line_MHz": 18.8}, "Pd2": {"Vzz_1e21_V_per_m2": 2.22, "asymmetry": 0.46, "isotope": "105Pd", "quadrupole_coupling_size_MHz": 35.4, "highest_NQR_line_MHz": 10.2}, "Si1": {"Vzz_1e21_V_per_m2": -3.5, "asymmetry": 0.56}, "Si2": {"Vzz_1e21_V_per_m2": -3.66, "asymmetry": 0.09}, "Si3": {"Vzz_1e21_V_per_m2": 1.2, "asymmetry": 0.41}}}, "ground_state": {"method": "r²SCAN", "program": "our DFT code", "energy_above_hull_meV_per_atom": 61, "magnetic_order": "none"}, "notes_on_the_results": {"notes": ["The gradient at Pd1 and Pd2 is what is left of large parts that cancel. In our repeats of gradients over 0.3 × 10²¹ V/m² that passed our other checks, our DFT code's and VASP's sizes differed by over a quarter at 3 of 36 sites of Pd and 12 of 55 of Pt.", "At Pd1, Pd2, Si1, Si2 and Si3, a coarser mesh of k-points may change the gradient by up to a quarter, or by 0.04 × 10²¹ V/m² where it is small."]}, "run_times": {"this_property": ["Our DFT code, r²SCAN single point with electric field gradients, 2 runs (20 atoms): 11 s (256 k-points) and 17 s (540 k-points) on 16 vCPUs (AMD EPYC)."]}}